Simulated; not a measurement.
{"formula": "CuZnGaSe3", "space_group": "Cm", "property": "point defect", "of": {"defect": "Si on Ga's site"}, "method": {"name": "r²SCAN supercell at one k-point, searched from several starting structures in PBEsol, corrected for its size, and set against HSE06's band edges", "program": "VASP 6.6.1, with our DFT code for the band edges and the permittivity, and pydefect 0.10.1 for the correction", "known_error": "Twenty donors' levels were 0.15 eV from measured ones on average, but the seven deeper than 0.1 eV were 0.4 off and the worst 1.4; formation energies were 0.5 eV off for Schottky and Frenkel pairs, nearly all in halides, and a like calculation of neutral oxygen vacancies was 0.8 eV off."}, "notes": ["Only the nearest neighbours are listed, so longer bonds may be left out.", "The remaining notes are on the crystal's structure and ground state.", "r²SCAN puts Cu's and Ag's filled d levels too high, so such a compound's gap is typically 0.6 to 1.1 eV too narrow, and can close."], "caution": "Some of these results are doubtful; see the notes after them.", "values": {"host_band_gap_eV": 1.19, "stable_charges": [1, 0], "transition_levels": [{"charges": "+1/0", "above_valence_band_eV": 1.18, "below_conduction_band_eV": 0.01, "kind": "shallow donor"}], "formation_energy_with_fermi_level_at_valence_band_top_eV": {"+1": 0.1, "0": 1.27, "-1": 2.76}, "formation_energy_with_fermi_level_in_mid_gap_eV": 0.69, "growth_for_these_energies": {"favours_the_defect": "most", "chemical_potentials_from_elements_at_0_K_eV": {"Si": -0.3, "Ga": -1.02}, "in_equilibrium_with": ["the phases into which the crystal would decompose, in its place", "solid CuGaSe₂ from the Materials Project", "solid Cu₄Si from our own calculations", "solid SiSe₂ from the Materials Project", "solid Cu₃SiSe₄ from OQMD"]}}, "structure": {"cell": {"a": 13.153, "b": 3.971, "c": 5.63, "beta": 115.33}, "sites": [["Cu", "2a", 0, 0, 0], ["Zn", "2a", 0.3358, 0, 0.3422], ["Ga", "2a", 0.6635, 0, 0.6838], ["Se", "2a", 0.1636, 0, 0.4212], ["Se", "2a", 0.4996, 0, 0.763], ["Se", "2a", 0.8347, 0, 0.0857]], "relaxed_in": "r²SCAN", "starting_structure": "a calculated one from the Materials Project"}, "ground_state": {"method": "r²SCAN", "program": "our DFT code", "energy_above_hull_meV_per_atom": 15, "magnetic_order": "none"}, "notes_on_the_results": {"notes": ["Charges from +1 to −1 were calculated, in a supercell of 48 atoms whose images lie 9.7 Å apart. There, at one mean-value k-point, away from Γ, VASP relaxed twelve defect structures with PBEsol, and then, with r²SCAN, the best at each charge that the defect held. A relaxation stops, often at its first step in the second functional, once it is predicted to gain under 4 meV more in the first or 8 meV in the second, and that gain is counted. One that runs out of steps may have up to 50 meV left. The size correction (after Kumagai and Oba) uses a static permittivity of 10.3 to 10.9 by axis, from our DFT code's perturbation theory with r²SCAN. That functional gives this crystal a direct gap of only 0.43 eV, so the permittivity is a rough one, from a coarse k-mesh that avoids the points of high symmetry.", "Aligned by the mean electrostatic potential, HSE06's valence-band top lies 0.56 eV below r²SCAN's, and its conduction-band bottom 0.20 eV above r²SCAN's, whose gap is 0.43 eV with the supercell's settings. Unless it is said below, a deep level stays put while those edges move, so its depth changes by that edge's shift.", "The level (+1/0) is shallow: no deeper state of its electron was found by a search that began in PBEsol, and a hydrogen-like model with a calculated band mass of 0.12 free-electron masses binds it by roughly 0.014 eV. No negative state was found to be stable in the gap (though the crossing (+1/−1) lies only 0.14 eV inside the conduction band).", "At a charge of +1, it has 4 Se at 2.29 to 2.38 Å, where Ga had 4 Se at 2.38 to 2.48 Å.", "At a charge of −1 it or the atoms near it can rearrange, but the best such structure that was found misses being stable by 0.29 eV where it comes nearest: it has 3 Se at 2.35 to 2.56 Å, 1 Cu at 2.57 Å and 1 Ga at 2.84 Å, where Ga had 4 Se at 2.38 to 2.48 Å (of which 1 Se is now 3.92 Å away), and lies 1.5 Å off the site.", "These energies put the crystal 15 meV per atom above its competing phases of other formulas, which is within the functional's error, so it is taken as level with them, which narrows the chemical potentials' range or fixes them."]}, "run_times": {"this_property": ["Our DFT code, r²SCAN single point (6 atoms, 64 k-points): 9 s on 4 vCPUs (AMD EPYC).", "Our DFT code, HSE06 single point with band energies (6 atoms, 135 k-points, bands at 3 k-points): 2.0 min on 16 vCPUs (AMD EPYC).", "Our DFT code, r²SCAN single point with band energies (6 atoms, 135 k-points, bands at 4 k-points): 13 s on 4 vCPUs (AMD EPYC).", "Our DFT code, r²SCAN DFPT permittivity and Born charges with their ground state (6 atoms, 72 k-points): 1.7 min on 16 vCPUs (AMD EPYC).", "Our DFT code, r²SCAN DFPT Γ-point phonons with their ground state (6 atoms, 72 k-points): 6.8 min on 16 vCPUs (AMD EPYC).", "pydefect, finite-size charge corrections, 17 runs: 2 to 4 s each on 4 vCPUs, summing to 40 s.", "Its runs, timed or not, include those on the perfect crystal, and any on an element, but not those behind its hull of competing phases."]}}